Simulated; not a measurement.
{"formula": "SiSeS", "space_group": "P2_1/c", "property": "point defect", "of": {"defect": "N on S's site"}, "method": {"name": "r²SCAN+rVV10 supercell at one k-point, searched from several starting structures in PBEsol, corrected for its size, and set against HSE06's band edges", "program": "VASP 6.6.1, with our DFT code for the band edges and the permittivity, and pydefect 0.10.1 for the correction", "known_error": "Twenty-four acceptors' levels were 0.26 eV from measured ones on average, and mostly too deep; formation energies were 0.5 eV off for Schottky and Frenkel pairs, nearly all in halides, and a like calculation of neutral oxygen vacancies was 0.8 eV off."}, "notes": ["Charges from +1 to −1 were calculated, in a supercell of 48 atoms whose images lie 10.8 Å apart. There, at one mean-value k-point, away from Γ, VASP relaxed seven defect structures with PBEsol, and then, with r²SCAN+rVV10, the best at each charge that the defect held. A relaxation stops, often at its first step in the second functional, once it is predicted to gain under 4 meV more in the first or 8 meV in the second, and that gain is counted. One that runs out of steps may have up to 50 meV left. The size correction (after Kumagai and Oba) uses a static permittivity of 4.3 to 7.4 by axis.", "N₂ is taken as no richer than at 1000 K and 1 bar, and all else is at 0 K.", "The remaining notes are on the crystal's structure and ground state.", "The gap in r²SCAN+rVV10 is typically 20 to 30% too narrow, by our tests."], "caution": "Some of these results are doubtful; see the notes after them.", "structure": {"cell": {"a": 6.657, "b": 7.685, "c": 6.173, "beta": 108.12}, "sites": [["Si", "4e", 0.1267, 0.1316, 0.1242], ["Se", "4e", 0.2684, 0.129, 0.5122], ["S", "4e", 0.2099, 0.6148, 0.5143]], "relaxed_in": "r²SCAN+rVV10", "starting_structure": "a calculated one, made by putting other elements into a structure from the Materials Project or the Crystallography Open Database and relaxing it with the learned potential PET-OMat"}, "values": {"host_band_gap_eV": 3.69, "stable_charges": [0, -1], "transition_levels": [{"charges": "0/-1", "above_valence_band_eV": 1.04, "below_conduction_band_eV": 2.66}], "formation_energy_with_fermi_level_at_valence_band_top_eV": {"+1": 3.78, "0": 3.06, "-1": 4.1}, "formation_energy_with_fermi_level_in_mid_gap_eV": 2.25, "growth_for_these_energies": {"favours_the_defect": "most", "chemical_potentials_from_elements_at_0_K_eV": {"N": -1.22, "S": -0.37}, "in_equilibrium_with": ["the phases into which the crystal would decompose, in its place", "elemental Se", "solid SiSe₂ (structure by analogy)", "solid Si₃N₄ from the Materials Project"]}, "unpaired_electrons": {"0": 1, "-1": 0}, "capture_of_a_carrier": {"charge_before": 0, "captures": "electron", "zero_phonon_line_eV": 2.66, "relaxation_energy_eV": 0.32, "mean_phonon_energy_meV": 68, "huang_rhys_factor": 4.7, "classical_barrier_to_nonradiative_capture_eV": 4.26, "emission_peak_if_radiative_eV": 2.34, "emission_width_at_300_K_eV": 0.37}}, "ground_state": {"method": "r²SCAN+rVV10", "program": "our DFT code", "energy_above_hull_meV_per_atom": 5, "magnetic_order": "none"}, "notes_on_the_results": {"notes": ["Aligned by the mean electrostatic potential, HSE06's valence-band top lies 0.37 eV below r²SCAN+rVV10's, and its conduction-band bottom 0.25 eV above r²SCAN+rVV10's, whose gap is 3.07 eV with the supercell's settings. Unless it is said below, a deep level stays put while those edges move, so its depth changes by that edge's shift.", "At a charge of −1, it has 2 Si at 1.68 Å, where S had 2 Si at 2.14 Å, and lies 0.4 Å off the site. At a charge of 0, with one unpaired electron and 56% of the atoms' spin on one N, it has 2 Si at 1.72 Å, where S had 2 Si at 2.14 Å, and lies 0.5 Å off the site.", "These energies put the crystal 5 meV per atom above its competing phases of other formulas, which is within the functional's error, so it is taken as level with them, which narrows the chemical potentials' range or fixes them.", "At a charge of 0 the defect can capture an electron from the conduction-band bottom, which frees 2.66 eV. The atoms then move, by 2.1 amu^½ Å in mass-weighted distance, and give 0.32 eV to phonons, so the emission peaks at 2.34 eV. Of that relaxation, 0.08 eV is the correction for the cell's size, mostly for the ions' polarisation beyond it. The motion and its forces are only those within the cell. By the forces that set off that motion, the phonons' mean energy is 68 meV, and so the Huang–Rhys factor is 4.7. That makes the band 0.35 eV wide at half its height in the cold, and 0.37 eV at 300 K. The two states' parabolas cross 4.3 eV up, which is the classical barrier to capture without light. Any error in HSE06's gap passes into these energies. Stiff modes rule the phonons' mean energy, so the Huang–Rhys factor is a lower bound. The electron is taken from its band's edge, though by this method it first traps itself in this crystal, by perhaps 0.19 eV, which would lower the zero-phonon line by as much. In our tests in GaN, this method's emission peaks were 0.15 to 0.9 eV too low.", "At a charge of +1, where it isn't stable, the last carriers may be the band's own, which only so small a cell holds near the defect. Only the nearest neighbours are listed, so longer bonds may be left out. HSE06 often makes so wide a gap too narrow, by a few tenths of an eV or, in the widest, by over 2 eV, so levels may lie further from one edge or both than is given, and one just inside the true gap may be missed. The edges' error also passes into the formation energies of charged states, and of those with a shallow or localised carrier."]}, "run_times": {"this_property": ["Our DFT code, r²SCAN single point, 2 runs (12 atoms): 4 s (36 k-points) and 11 s (144 k-points) on 4 vCPUs (AMD EPYC).", "Our DFT code, r²SCAN single point with band energies (12 atoms, 36 k-points, bands at 99 k-points): 10 s on 16 vCPUs (Intel Xeon).", "Our DFT code, r²SCAN single point with band energies, 3 runs (12 atoms): from 9 s (36 k-points, bands at 15 k-points) to 19 s (72 k-points, bands at 4 k-points) on 4 vCPUs, summing to 43 s.", "Our DFT code, HSE06 single point with band energies (12 atoms, 20 k-points, bands at 3 k-points): 81 s on 16 vCPUs (AMD EPYC).", "Our DFT code, r²SCAN DFPT Γ-point phonons, permittivity and Born charges with their ground state (12 atoms, 36 k-points, further k-points of its own for the field's response): 29 s on 16 vCPUs (AMD EPYC).", "pydefect, finite-size charge corrections, 8 runs: 2 to 4 s each on 4 vCPUs, summing to 21 s.", "Its runs, timed or not, include those on the perfect crystal, and any on an element, but not those behind its hull of competing phases."]}}